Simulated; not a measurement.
{"material": "amorphous Sn₇₆Zn₁₃Ge₁₁ oxide", "nominal_atomic_percent": {"Ge": 3.83, "O": 65.16, "Sn": 26.48, "Zn": 4.53}, "how_its_cells_were_made": "The learned potential PET-MAD-S 1.6 cooled 6 melts of about 100 atoms (starting temperature 3300 to 3900 K) at 73 to 85 K/ps, with its pressure corrected to DFT's, to 45% of their starting temperature, and then to 300 K in a few ps. VASP, in r²SCAN+rVV10 without spin, then relaxed each glass's atoms and volume at 0 K. Springs kept the hot anions from pairing. So fast a quench leaves more disorder than a real glass has, and the composition may really crystallise or unmix.", "cell": "Number 3 of 6. One cell's values scatter about the glass's.", "atoms_in_the_cell": {"Ge": 4, "O": 66, "Sn": 27, "Zn": 4}, "structure": {"method": "A learned potential's quench, last relaxed in r²SCAN+rVV10 by our DFT code.", "cubic_cell_side_angstrom": 10.796, "positions_angstrom": {"Ge": [[5.29, 3.23, 1.79], [3.8, 9.93, 5.48], [0.64, 2.14, 2.8], [2.3, 1.55, 5.25]], "O": [[0.97, 3.98, 2.94], [3.35, 6.61, 7.65], [8.58, 2.93, 10.15], [6.53, 6.95, 3.82], [9.47, 6.25, 5.46], [5.66, 0.47, 0.12], [6.37, 9.65, 2.14], [0.33, 1.51, 4.51], [9.03, 0.37, 6.24], [0.47, 3.73, 10.21], [4.76, 3.34, 3.43], [6.24, 8.78, 9.42], [0.57, 6.72, 8.15], [5.55, 7.39, 1.27], [6.49, 0.13, 6.95], [7.89, 5.21, 0.4], [8.66, 0.14, 0.84], [6.03, 3.08, 10.0], [10.34, 5.99, 10.68], [3.96, 2.6, 0.83], [7.72, 0.54, 9.05], [8.26, 0.77, 3.58], [2.32, 3.35, 5.52], [9.67, 2.75, 2.17], [10.06, 3.12, 7.3], [9.52, 5.52, 2.32], [6.99, 5.5, 6.12], [3.2, 4.77, 10.12], [3.35, 10.39, 10.68], [1.71, 1.24, 7.08], [1.97, 6.77, 0.25], [0.24, 8.99, 0.63], [7.22, 4.55, 3.24], [1.49, 9.5, 9.03], [5.31, 10.11, 4.56], [3.72, 8.23, 4.7], [8.77, 8.34, 6.97], [10.44, 1.05, 8.99], [4.47, 3.69, 7.57], [3.98, 7.98, 10.1], [0.86, 1.17, 1.37], [7.92, 9.14, 4.51], [3.05, 8.57, 1.96], [7.35, 3.01, 7.51], [5.47, 4.89, 1.25], [1.7, 4.32, 7.98], [6.69, 2.16, 5.08], [9.34, 9.24, 9.22], [3.79, 9.53, 7.24], [2.36, 1.83, 9.6], [9.36, 3.74, 4.79], [1.68, 5.78, 4.84], [5.64, 5.95, 9.38], [0.56, 9.15, 6.23], [6.24, 8.15, 6.87], [4.58, 1.27, 8.51], [6.83, 2.37, 1.82], [10.24, 9.72, 3.21], [8.62, 5.38, 8.38], [8.43, 7.87, 1.69], [0.51, 7.16, 3.08], [3.22, 5.77, 2.44], [2.24, 10.55, 4.84], [2.47, 2.03, 3.37], [4.11, 5.26, 5.01], [4.03, 1.16, 5.78]], "Sn": [[10.31, 7.29, 1.36], [7.13, 6.18, 1.99], [7.32, 1.44, 0.03], [1.25, 5.55, 9.58], [5.36, 9.36, 0.39], [10.55, 10.41, 5.0], [7.66, 7.37, 5.56], [7.56, 9.48, 8.14], [7.14, 4.62, 9.4], [7.1, 0.11, 5.09], [4.06, 6.17, 0.51], [10.6, 5.36, 4.04], [5.53, 2.05, 6.86], [4.96, 7.51, 8.28], [2.89, 0.11, 8.45], [2.16, 8.79, 0.11], [8.06, 2.78, 3.51], [4.07, 3.01, 9.55], [10.66, 8.49, 7.93], [3.06, 4.96, 6.65], [8.72, 4.57, 6.58], [2.92, 4.13, 3.69], [2.45, 7.34, 3.49], [0.83, 2.57, 8.5], [9.66, 4.15, 0.62], [8.85, 1.62, 7.85], [8.37, 9.8, 2.46]], "Zn": [[5.9, 4.99, 4.58], [10.18, 10.57, 10.49], [2.68, 1.16, 0.91], [5.38, 8.5, 3.42]]}}, "density": {"method": "The volume that VASP's r²SCAN+rVV10 gave after the learned potential's quench.", "known_error": "It was 4% from the measured density (root mean square) in 45 oxide glasses and dense films.", "g_per_cm3": 6.35}, "thermal_conductivity": {"method": "Calculated by the harmonic theory of Allen and Feldman, in r²SCAN+rVV10 without spin, by our plane-wave PAW DFT code. That relaxed the cell's atoms again at its volume, to 0.003 eV/Å, and found its force constants by perturbation theory, at 500 eV and Γ. They were interpolated to 4×4×4 wavevectors, with the long-ranged forces of the Born charges. A mode's diffusivity sums its couplings to the others by the heat flux, and we gave that sum's delta function a Gaussian's standard deviation of 1.1 meV, which is four spacings of the lower half of the modes. The modes have Bose–Einstein statistics, and the structure is frozen at every temperature. Anharmonicity, the long free paths of sound waves, any electrons' heat and a film's interfaces are left out.", "known_error": "It usually reads low, and it failed its check on films. For about 55 bulk oxide glasses at room temperature, it gave a median 0.8 of the measured value, and 0.65 to 1.1 for eight in ten. About a quarter of those were measured as diffusivities, which we multiplied by our own heat capacities. For 19 oxide and nitride films the median was 0.8 too, but that range was 0.5 to 1.6, and it predicted the changes between one laboratory's films no better than assuming none. In–Zn and In–Ga–Zn oxides read 0.45 to 0.75, and no oxide of Hf or Zr could be checked. Other temperatures are nearly unchecked, and the cold values can be much lower still, as Si₃N₄'s was at 100 K.", "at_300_k_w_per_m_k": 0.796, "along_x_y_and_z_at_300_k_w_per_m_k": [0.779, 0.833, 0.777], "by_temperature_w_per_m_k": {"100 K": 0.428, "150 K": 0.572, "200 K": 0.673, "250 K": 0.745, "300 K": 0.796, "400 K": 0.86, "500 K": 0.895, "600 K": 0.916}}, "dielectric_response": {"method": "Perturbation theory in r²SCAN+rVV10 by our DFT code, on a shifted 2×2×2 mesh, with the ions' part from the harmonic modes at Γ. One soft mode can dominate that part in a cell.", "known_error": "These weren't themselves checked against measurements. In 356 oxide cells both constants were a median 2% above those of a method in VASP, whose static constant erred by about 25% against measured oxides. That one was 1.6 to 1.8 times too high for five of nine films with much La or Zr, and only 0.4 to 0.6 of the four highest measured constants, those of Nb₂O₅, SrTa₂O₆, LaLuO₃ and a bismuth borate.", "electronic_dielectric_constant": 4.22, "static_dielectric_constant": 15.7, "mean_born_charges_e": {"Ge": 3.76, "O": -2.05, "Sn": 4.12, "Zn": 2.28}}, "run_times": ["r²SCAN+rVV10 relaxation, perturbation theory with a field and Allen–Feldman sums in our DFT code (101 atoms): 696 s on 16 vCPUs (AMD EPYC)."]}